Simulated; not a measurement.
{"formula": "ScFePt2", "space_group": "P4/mmm", "property": "Bader charges", "method": {"name": "r²SCAN, with Bader's analysis of the density", "program": "our DFT code", "known_error": "In our tests on over 100 crystals, our DFT code's and VASP's mean charges of an element differed by 0.01 e in the median, and by about 0.3 e at most, in perchlorates, where our DFT code's match a calculation with all the electrons."}, "notes": ["A Bader charge is not an oxidation state: in a salt it's usually smaller, and in an alloy it also counts how the atoms share the space.", "Our own script averages the atoms' charges, and gives any maximum of the density on a bond between two like atoms of a non-metal or metalloid to those atoms.", "Electrons between the atoms, as in an electride, count as an atom's unless the density has a maximum there.", "The values leave out spin–orbit coupling.", "The remaining notes are on the crystal's structure and ground state.", "r²SCAN puts the magnetic metals Cr, Fe and Co too low in energy beside many of their compounds, so one that has been made can seem unstable, most of all where that element is among its competing phases.", "r²SCAN can give a metal moments that are too large, or that the real one lacks, and can choose the wrong order."], "values": {"mean_charges_e": {"Sc": 1.66, "Fe": 0.51, "Pt": -1.08}, "mean_basin_volumes_Å3": {"Sc": 9.2, "Fe": 11.7, "Pt": 20.3}}, "structure": {"cell": {"a": 4.051, "c": 3.746}, "sites": [["Sc", "1a", 0, 0, 0], ["Fe", "1c", 0.5, 0.5, 0], ["Pt", "2e", 0, 0.5, 0.5]], "relaxed_in": "r²SCAN", "starting_structure": "a calculated one from the Alexandria database"}, "ground_state": {"method": "r²SCAN", "program": "our DFT code", "energy_above_hull_meV_per_atom": 69, "magnetic_order": "antiferromagnetic"}, "run_times": {"this_property": ["Our DFT code, r²SCAN single point with Bader charges (8 atoms, 648 k-points, spin-polarised): 65 s on 4 vCPUs (Intel Xeon)."]}}